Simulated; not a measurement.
{"series": "A free film of a compound in the phase polar orthorhombic (Pca2₁) with (111) faces, 5 layers of cations thick, at its crystal's own lattice, with 6 × (H2O taken up) on each face of the cell", "what_changes": "the compound", "about": "These values are gathered from the members' own records, and the series may have further members that aren't given here. A pair of members is compared in the methods that have both. The methods disagree on it if two put it in opposite orders, each by more than any stated margin, and it's otherwise too close to tell if one is within that margin. Signs are counted likewise. A percentage is null where the mean size is within the margin. Agreement between methods doesn't show that they're right.", "quantities": [{"quantity": "the film's energy over the compound's usual crystal, against free H2O at 0 K, in meV per cation", "methods_and_checks": ["Single points, in VASP unless another code is named, on r²SCAN+rVV10 structures that the learned potential PET-MAD searched, at 0 K with static nuclei. One-shot HSE06 is HSE06's energy and levels on r²SCAN+rVV10's orbitals, without self-consistency. r²SCAN+rVV10's adsorption energies of water, with no vibrations, against 10 heats measured on oxides' powders: 39% off on average (our mark is 25%), and 10 are too large in size; the changes between them are 59% off (mark 50%), and 26 of 33 go the right way. This missed our marks. r²SCAN+rVV10's adsorption energies of water and ammonia, with no vibrations, against 6 from thermal desorption off single faces of TiO2 and MgO: 24% off on average (our mark is 25%), and 5 are too large in size; the changes between them are 40% off (mark 50%), and 6 of 6 go the right way. This met our marks. r²SCAN+rVV10's surface energies with water, against 7 measured on powders: 62% off on average (our mark is 25%), and 0 are too large in size; the changes between them are 92% off (mark 50%), and 13 of 17 go the right way. This missed our marks. A search with twice the effort, from another seed, found a lower form, by over 0.02 J/m², in 3 of 34 films with an ending or moved ions that keep their phase. The largest gain was 0.09 J/m², or 8% of their mean surface energy. The records give the forms so found, but a film with no such start may have missed as much."], "members": [{"member": "HfO2", "note": "Its faces have over 11 μC/cm² of uncancelled charge. Some of its molecules are on no cation, and its levels depend on how those are turned, so they aren't compared.", "r²SCAN+rVV10": -147.0, "r²SCAN": -118.8, "PBEsol": -152.7, "LDA": -322.1, "one-shot HSE06": -48.0}, {"member": "ZrO2", "note": "Its faces have over 11 μC/cm² of uncancelled charge. Some of its molecules are on no cation, and its levels depend on how those are turned, so they aren't compared.", "r²SCAN+rVV10": -171.2, "r²SCAN": -143.2, "PBEsol": -169.2, "LDA": -335.8, "one-shot HSE06": -68.2}, {"member": "Hf0.5Zr0.5O2", "note": "Its faces have over 11 μC/cm² of uncancelled charge. Some of its molecules are on no cation, and its levels depend on how those are turned, so they aren't compared.", "r²SCAN+rVV10": -162.8, "r²SCAN": -134.3, "PBEsol": -164.4, "LDA": -332.8, "one-shot HSE06": -59.5}], "agreement": {"margin": 3.0, "all methods": {"on_each_member's_sign": {"agree": 3, "disagree": 0}, "on_each_pair's_order": {"agree": 2, "disagree": 0, "too_close_to_tell": 1}}, "r²SCAN against r²SCAN+rVV10": {"on_each_member's_sign": {"agree": 3, "disagree": 0}, "on_each_pair's_order": {"agree": 3, "disagree": 0}, "mean_difference": 28.2, "mean_absolute_difference_as_percent_of_the_mean_size": 17.6, "mean_absolute_difference_in_changes_between_members_as_percent_of_their_mean_size": 2.1}, "PBEsol against r²SCAN+rVV10": {"on_each_member's_sign": {"agree": 3, "disagree": 0}, "on_each_pair's_order": {"agree": 3, "disagree": 0}, "mean_difference": -1.77, "mean_absolute_difference_as_percent_of_the_mean_size": 1.9, "mean_absolute_difference_in_changes_between_members_as_percent_of_their_mean_size": 31.8}, "LDA against r²SCAN+rVV10": {"on_each_member's_sign": {"agree": 3, "disagree": 0}, "on_each_pair's_order": {"agree": 2, "disagree": 0, "too_close_to_tell": 1}, "mean_difference": -170.0, "mean_absolute_difference_as_percent_of_the_mean_size": 106.0, "mean_absolute_difference_in_changes_between_members_as_percent_of_their_mean_size": 43.4}, "one-shot HSE06 against r²SCAN+rVV10": {"on_each_member's_sign": {"agree": 3, "disagree": 0}, "on_each_pair's_order": {"agree": 3, "disagree": 0}, "mean_difference": 102.0, "mean_absolute_difference_as_percent_of_the_mean_size": 63.5, "mean_absolute_difference_in_changes_between_members_as_percent_of_their_mean_size": 17.8}}}, {"quantity": "the energy of the change from the bare film, against free H2O at 0 K, in eV for each (H2O taken up)", "methods_and_checks": ["Single points, in VASP unless another code is named, on r²SCAN+rVV10 structures that the learned potential PET-MAD searched, at 0 K with static nuclei. One-shot HSE06 is HSE06's energy and levels on r²SCAN+rVV10's orbitals, without self-consistency. r²SCAN+rVV10's adsorption energies of water, with no vibrations, against 10 heats measured on oxides' powders: 39% off on average (our mark is 25%), and 10 are too large in size; the changes between them are 59% off (mark 50%), and 26 of 33 go the right way. This missed our marks. r²SCAN+rVV10's adsorption energies of water and ammonia, with no vibrations, against 6 from thermal desorption off single faces of TiO2 and MgO: 24% off on average (our mark is 25%), and 5 are too large in size; the changes between them are 40% off (mark 50%), and 6 of 6 go the right way. This met our marks. r²SCAN+rVV10's surface energies with water, against 7 measured on powders: 62% off on average (our mark is 25%), and 0 are too large in size; the changes between them are 92% off (mark 50%), and 13 of 17 go the right way. This missed our marks. A search with twice the effort, from another seed, found a lower form, by over 0.02 J/m², in 3 of 34 films with an ending or moved ions that keep their phase. The largest gain was 0.09 J/m², or 8% of their mean surface energy. The records give the forms so found, but a film with no such start may have missed as much."], "members": [{"member": "HfO2", "note": "Its faces have over 11 μC/cm² of uncancelled charge. Some of its molecules are on no cation, and its levels depend on how those are turned, so they aren't compared.", "r²SCAN+rVV10": -1.143, "r²SCAN": -1.002, "PBEsol": -1.019, "LDA": -1.398, "one-shot HSE06": -0.834}, {"member": "ZrO2", "note": "Its faces have over 11 μC/cm² of uncancelled charge. Some of its molecules are on no cation, and its levels depend on how those are turned, so they aren't compared.", "r²SCAN+rVV10": -1.1, "r²SCAN": -0.964, "PBEsol": -0.984, "LDA": -1.357, "one-shot HSE06": -0.81}, {"member": "Hf0.5Zr0.5O2", "note": "Its faces have over 11 μC/cm² of uncancelled charge. Some of its molecules are on no cation, and its levels depend on how those are turned, so they aren't compared.", "r²SCAN+rVV10": -1.121, "r²SCAN": -0.982, "PBEsol": -1.004, "LDA": -1.378, "one-shot HSE06": -0.821}], "agreement": {"margin": 0.03, "all methods": {"on_each_member's_sign": {"agree": 3, "disagree": 0}, "on_each_pair's_order": {"agree": 0, "disagree": 0, "too_close_to_tell": 3}}, "r²SCAN against r²SCAN+rVV10": {"on_each_member's_sign": {"agree": 3, "disagree": 0}, "on_each_pair's_order": {"agree": 1, "disagree": 0, "too_close_to_tell": 2}, "mean_difference": 0.139, "mean_absolute_difference_as_percent_of_the_mean_size": 12.4, "mean_absolute_difference_in_changes_between_members_as_percent_of_their_mean_size": null}, "PBEsol against r²SCAN+rVV10": {"on_each_member's_sign": {"agree": 3, "disagree": 0}, "on_each_pair's_order": {"agree": 1, "disagree": 0, "too_close_to_tell": 2}, "mean_difference": 0.119, "mean_absolute_difference_as_percent_of_the_mean_size": 10.6, "mean_absolute_difference_in_changes_between_members_as_percent_of_their_mean_size": null}, "LDA against r²SCAN+rVV10": {"on_each_member's_sign": {"agree": 3, "disagree": 0}, "on_each_pair's_order": {"agree": 1, "disagree": 0, "too_close_to_tell": 2}, "mean_difference": -0.256, "mean_absolute_difference_as_percent_of_the_mean_size": 22.9, "mean_absolute_difference_in_changes_between_members_as_percent_of_their_mean_size": null}, "one-shot HSE06 against r²SCAN+rVV10": {"on_each_member's_sign": {"agree": 3, "disagree": 0}, "on_each_pair's_order": {"agree": 0, "disagree": 0, "too_close_to_tell": 3}, "mean_difference": 0.3, "mean_absolute_difference_as_percent_of_the_mean_size": 26.7, "mean_absolute_difference_in_changes_between_members_as_percent_of_their_mean_size": null}}}, {"quantity": "the polar shift in the film's middle, as a percentage of the crystal's", "methods_and_checks": ["Single points, in VASP unless another code is named, on r²SCAN+rVV10 structures that the learned potential PET-MAD searched, at 0 K with static nuclei. One-shot HSE06 is HSE06's energy and levels on r²SCAN+rVV10's orbitals, without self-consistency. It hasn't been checked against measurements. A search with twice the effort, from another seed, found a lower form, by over 0.02 J/m², in 3 of 34 films with an ending or moved ions that keep their phase. The largest gain was 0.09 J/m², or 8% of their mean surface energy. The records give the forms so found, but a film with no such start may have missed as much. With hydrogen on the faces, the levels depend on which of several nearly tied arrangements is lowest. In 33 of our first 94 watered films with several forms, those within 0.1 eV of each other differed by over 0.5 eV in the vacuum's step, and by up to 1.9 eV, or 30% of an ionisation energy."], "members": [{"member": "HfO2", "note": "Its faces have over 11 μC/cm² of uncancelled charge. Some of its molecules are on no cation, and its levels depend on how those are turned, so they aren't compared.", "r²SCAN+rVV10": 73.0}, {"member": "ZrO2", "note": "Its faces have over 11 μC/cm² of uncancelled charge. Some of its molecules are on no cation, and its levels depend on how those are turned, so they aren't compared.", "r²SCAN+rVV10": 70.0}, {"member": "Hf0.5Zr0.5O2", "note": "Its faces have over 11 μC/cm² of uncancelled charge. Some of its molecules are on no cation, and its levels depend on how those are turned, so they aren't compared.", "r²SCAN+rVV10": 75.0}]}]}